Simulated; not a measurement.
{"material": "amorphous Si₆₇P₂₀Zr₁₃ oxide", "nominal_atomic_percent": {"O": 67.74, "P": 6.45, "Si": 21.61, "Zr": 4.19}, "how_its_cells_were_made": "The learned potential PET-MAD-S 1.6 cooled 6 melts of about 99 atoms (starting temperature 4000 to 4500 K) at 88 to 99 K/ps, with its pressure corrected to DFT's, to 45% of their starting temperature, and then to 300 K in a few ps. VASP, in r²SCAN+rVV10 without spin, then relaxed each glass's atoms and volume at 0 K. Springs kept the hot anions from pairing. So fast a quench leaves more disorder than a real glass has, and the composition may really crystallise or unmix.", "cell": "Number 3 of 6. One cell's values scatter about the glass's.", "atoms_in_the_cell": {"O": 65, "P": 6, "Si": 21, "Zr": 4}, "structure": {"method": "A learned potential's quench, last relaxed in r²SCAN+rVV10 by our DFT code.", "cubic_cell_side_angstrom": 11.063, "positions_angstrom": {"O": [[5.99, 4.52, 8.51], [4.91, 7.63, 7.12], [8.19, 4.33, 4.17], [8.61, 10.83, 10.62], [0.92, 8.07, 1.33], [4.56, 5.1, 3.15], [7.2, 6.86, 6.02], [9.38, 10.96, 4.23], [4.63, 2.87, 7.06], [3.31, 9.23, 8.61], [2.1, 3.86, 3.23], [0.08, 1.98, 7.7], [9.01, 0.26, 6.72], [0.18, 0.64, 5.59], [10.73, 3.02, 3.15], [0.31, 4.72, 1.6], [3.53, 4.61, 9.61], [10.23, 3.91, 9.21], [6.99, 10.98, 4.92], [9.65, 7.92, 6.42], [4.9, 0.13, 2.64], [3.29, 9.1, 1.04], [4.96, 2.77, 10.36], [3.05, 7.18, 2.75], [0.92, 3.72, 5.72], [10.67, 5.49, 4.31], [5.43, 7.21, 1.64], [9.22, 2.19, 5.22], [0.97, 9.14, 9.96], [5.77, 5.31, 10.93], [8.27, 3.72, 1.5], [4.78, 1.8, 4.73], [10.87, 10.47, 0.81], [9.43, 5.78, 10.79], [0.55, 6.07, 6.49], [3.19, 4.35, 0.98], [10.18, 6.62, 8.56], [7.36, 9.17, 7.15], [10.43, 1.53, 10.26], [9.75, 8.24, 0.02], [5.26, 5.19, 6.07], [8.95, 6.72, 1.93], [4.98, 0.3, 6.86], [4.32, 2.61, 2.35], [2.91, 6.76, 0.13], [1.37, 2.38, 1.35], [1.0, 5.57, 9.97], [6.81, 1.95, 2.87], [9.2, 1.3, 1.61], [7.07, 1.61, 0.25], [2.95, 6.76, 8.6], [6.15, 10.44, 10.64], [1.6, 2.76, 9.57], [7.16, 0.85, 8.9], [5.14, 7.28, 4.42], [1.38, 10.87, 7.93], [7.47, 7.35, 11.03], [7.2, 3.34, 6.47], [7.65, 10.16, 2.53], [9.65, 4.51, 6.36], [0.93, 8.38, 7.51], [3.29, 0.68, 0.03], [8.14, 8.82, 4.59], [5.16, 7.69, 9.87], [2.58, 1.43, 6.31]], "P": [[0.0, 4.85, 5.65], [9.72, 0.77, 5.49], [8.89, 7.03, 0.47], [7.22, 0.41, 10.35], [7.93, 10.23, 3.96], [0.86, 3.46, 2.31]], "Si": [[0.06, 2.54, 9.22], [10.86, 7.28, 7.25], [5.58, 6.76, 5.91], [5.78, 3.98, 7.0], [5.86, 6.9, 0.08], [2.56, 5.88, 9.9], [9.85, 0.56, 0.34], [5.25, 1.58, 3.21], [4.59, 6.71, 2.99], [10.51, 5.43, 9.59], [8.51, 3.65, 5.56], [1.67, 9.41, 8.51], [5.13, 4.26, 9.86], [2.51, 7.75, 1.33], [4.19, 1.56, 6.23], [3.56, 4.03, 2.48], [7.83, 2.19, 1.63], [8.11, 8.18, 6.1], [0.14, 9.0, 0.27], [4.16, 7.83, 8.55], [1.13, 1.04, 6.91]], "Zr": [[2.96, 2.64, 10.96], [4.51, 10.57, 0.83], [9.53, 4.78, 2.71], [6.92, 11.04, 7.02]]}}, "density": {"method": "The volume that VASP's r²SCAN+rVV10 gave after the learned potential's quench.", "known_error": "It was 4% from the measured density (root mean square) in 45 oxide glasses and dense films.", "g_per_cm3": 2.67}, "thermal_conductivity": {"method": "Calculated by the harmonic theory of Allen and Feldman, in r²SCAN+rVV10 without spin, by our plane-wave PAW DFT code. That relaxed the cell's atoms again at its volume, to 0.003 eV/Å, and found its force constants by perturbation theory, at 500 eV and Γ. They were interpolated to 4×4×4 wavevectors, with the long-ranged forces of the Born charges. A mode's diffusivity sums its couplings to the others by the heat flux, and we gave that sum's delta function a Gaussian's standard deviation of 1.5 meV, which is four spacings of the lower half of the modes. The modes have Bose–Einstein statistics, and the structure is frozen at every temperature. Anharmonicity, the long free paths of sound waves, any electrons' heat and a film's interfaces are left out.", "known_error": "It usually reads low, and it failed its check on films. For about 55 bulk oxide glasses at room temperature, it gave a median 0.8 of the measured value, and 0.65 to 1.1 for eight in ten. About a quarter of those were measured as diffusivities, which we multiplied by our own heat capacities. For 19 oxide and nitride films the median was 0.8 too, but that range was 0.5 to 1.6, and it predicted the changes between one laboratory's films no better than assuming none. In–Zn and In–Ga–Zn oxides read 0.45 to 0.75, and no oxide of Hf or Zr could be checked. Other temperatures are nearly unchecked, and the cold values can be much lower still, as Si₃N₄'s was at 100 K.", "at_300_k_w_per_m_k": 0.752, "along_x_y_and_z_at_300_k_w_per_m_k": [0.863, 0.698, 0.693], "by_temperature_w_per_m_k": {"100 K": 0.381, "150 K": 0.525, "200 K": 0.624, "250 K": 0.697, "300 K": 0.752, "400 K": 0.829, "500 K": 0.879, "600 K": 0.912}}, "dielectric_response": {"method": "Perturbation theory in r²SCAN+rVV10 by our DFT code, on a shifted 2×2×2 mesh, with the ions' part from the harmonic modes at Γ. One soft mode can dominate that part in a cell.", "known_error": "These weren't themselves checked against measurements. In 356 oxide cells both constants were a median 2% above those of a method in VASP, whose static constant erred by about 25% against measured oxides. That one was 1.6 to 1.8 times too high for five of nine films with much La or Zr, and only 0.4 to 0.6 of the four highest measured constants, those of Nb₂O₅, SrTa₂O₆, LaLuO₃ and a bismuth borate.", "electronic_dielectric_constant": 2.42, "static_dielectric_constant": 4.98, "mean_born_charges_e": {"O": -1.68, "P": 3.52, "Si": 3.37, "Zr": 4.33}}, "run_times": ["r²SCAN+rVV10 relaxation, perturbation theory with a field and Allen–Feldman sums in our DFT code (96 atoms): 401 s on 16 vCPUs (AMD EPYC)."]}